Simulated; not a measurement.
{"formula": "C18H16Cl2N4Pd", "space_group": "P-1", "property": "band gap", "method": {"name": "HSE06, without phonons or spin–orbit coupling, but for the values that name the coupling", "program": "dft", "known_error": "In our tests on crystals of molecules or rare-gas atoms, HSE06's gap was 2 to 4.6 eV narrower than our G₀W₀'s and 3.8 narrower than one measured band gap, though 0.3 above one edge of absorption."}, "notes": ["If this gap lies between the filled and the empty d levels of Pd, excitations within that shell can absorb light far below it.", "Coordinates of k are in the reciprocal axes of the conventional cell."], "structure": {"cell": {"a": 7.019, "b": 7.688, "c": 9.459, "alpha": 106.61, "beta": 99.63, "gamma": 115.42}, "sites": [["N", "2i", 0.1614, 0.8729, 0.8918], ["N", "2i", 0.3161, 0.7833, 0.7231], ["H", "2i", 0.0449, 0.6443, 0.4366], ["H", "2i", 0.1394, 0.9452, 0.6895], ["H", "2i", 0.141, 0.5833, 0.1949], ["H", "2i", 0.1898, 0.2141, 0.5376], ["H", "2i", 0.2625, 0.7545, 0.0515], ["H", "2i", 0.286, 0.1523, 0.2929], ["H", "2i", 0.463, 0.646, 0.8412], ["H", "2i", 0.4743, 0.3434, 0.7925], ["Pd", "1a", 0, 0, 0], ["C", "2i", 0.193, 0.8742, 0.758], ["C", "2i", 0.2129, 0.6768, 0.4418], ["C", "2i", 0.2664, 0.7772, 0.9448], ["C", "2i", 0.2678, 0.6427, 0.3062], ["C", "2i", 0.3646, 0.7215, 0.8412], ["C", "2i", 0.3576, 0.2456, 0.5427], ["C", "2i", 0.3742, 0.7493, 0.5848], ["C", "2i", 0.4104, 0.2118, 0.4059], ["C", "2i", 0.4826, 0.6819, 0.3135], ["Cl", "2i", 0.139, 0.2689, 0.9157]], "relaxed_in": "r²SCAN+rVV10", "starting_structure": "a measured one from the Crystallography Open Database"}, "values": {"band_gap_eV": 4.08, "gap_type": "indirect", "valence_top_at": "zone-boundary point k = (0, 0.5, 0)", "conduction_bottom_at": "Γ", "least_direct_gap_eV": 4.16, "least_direct_gap_at": "zone-boundary point k = (0, 0.5, 0)", "band_gap_with_spin_orbit_eV": 4.05}, "ground_state": {"method": "r²SCAN+rVV10", "program": "dft", "energy_above_hull_meV_per_atom": 224, "band_gap_eV": 2.76, "magnetic_order": "none"}, "notes_on_the_results": {"notes": ["The gap with spin–orbit coupling is HSE06's, less the 0.03 eV that the coupling takes from the gap in r²SCAN on this structure."]}, "run_times": {"this_property": ["HSE06 single point with band energies (41 atoms, 36 k-points, bands at 6 k-points): 22 s on 32 vCPUs (AMD EPYC).", "r²SCAN single point, 2 runs (41 atoms): 7 s (36 k-points) and 16 s (100 k-points) on 16 vCPUs (AMD EPYC).", "r²SCAN single point with band energies, 2 runs (41 atoms, 36 k-points): 9 s (bands at 24 k-points) and 15 s (bands at 77 k-points) on 16 vCPUs (AMD EPYC).", "r²SCAN+SOC single point with band energies (41 atoms, 36 k-points, with a search for the band edges over many further k-points): 23 s on 16 vCPUs (AMD EPYC).", "Together these used 30 vCPU-minutes.", "Of these, the runs added for a study of the band edges with spin–orbit coupling (methods run: r²SCAN, r²SCAN+SOC) used 19 vCPU-minutes.", "A calculation may also rest on runs that weren't added for it."]}}